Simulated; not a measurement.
{"material": "amorphous Sn₄₁In₃₉Zn₂₀ oxide", "family": "amorphous oxide semiconductors", "design": {"base": "Sn", "second": "Zn", "second_percent": 20, "third": "In", "third_percent": 39, "fourth": null, "fourth_percent": 0}, "nominal_atomic_percent": {"In": 14.97, "O": 61.61, "Sn": 15.74, "Zn": 7.68}, "method": "One cell of this glass, which learned potentials quenched from the melt and DFT then relaxed. One cell's values scatter about the glass's. Springs kept the hot anions from pairing. So fast a quench leaves more disorder than a real glass has, and the composition may really crystallise or unmix. VASP then calculated the cells in r²SCAN+rVV10 at one k-point, without spin. A cell counts as relaxed if no force is over 0.15 eV/Å. A learned potential proposes how the ions follow a strain or a field, and directions in which it slides are pinned. That can leave one cell's modulus a fifth too high. The moduli are Voigt's averages, an upper bound. Neighbours are counted within 1.32 times the cation's usual distance to its three nearest anions, and their means are over the cations. The mean bond length averages each kind of bond's median. The formation energy is from the elements' crystals and molecules, whose runs had their own cutoff and k-meshes, with no correction. The electrons' responses are plain r²SCAN's. ε∞ is from our DFT code, by perturbation theory on a 3×3×3 mesh, with the cells as VASP had relaxed them. The ions' part of κ is VASP's, with Born charges from a finite field at one k-point. The spectrum is VASP's, of independent electrons on a 3×3×3 mesh, with the empty bands raised by HSE06's shift. Tauc's line is fitted where α is 30,000 to 200,000 per cm, and no gap is given where it ends well below the cells' lowest transitions. The index is at 633 nm, from our DFT code's ε∞, with that spectrum's dispersion.", "check_against_measurements": {"summary": "Against measurements on dense films and bulk glasses of oxides and oxynitrides, this method's mean error, and its root-mean-square error in a change, were: density 1% low and 5% (45 cases); Young's modulus 18% low and 21% (29 cases); index 1% high and 3% (34 cases); dielectric constant κ 3% low and 37% (76 cases); Tauc gap 13% low and 23% (31 cases, and 1 with no value). Over amorphous materials of all sorts, they were 1% high and 2% for 50 bond lengths, and 1% high and 13% for 53 coordination numbers. No formation energy or thermal conductivity was compared. Those cases had ε∞ from VASP's finite field at one k-point, so the index and κ with our DFT code's ε∞ haven't been compared with measurements.", "properties": {"density": {"bar": "met", "least_change_taken_as_resolved": "12%"}, "Young's modulus": {"bar": "missed, with an error in a change of 21% (23% among films), against a bar of 11% and 64% for predicting no change", "least_change_taken_as_resolved": "26%"}, "refractive index": {"bar": "missed, with an error in a change of 4.1% among films, against a bar of 3.5% and 19% for predicting no change", "least_change_taken_as_resolved": "7%"}, "dielectric constant κ": {"bar": "missed, with an error in a change of 37% (45% among films), against a bar of 15% and 90% for predicting no change", "least_change_taken_as_resolved": "57%"}, "mean bond length": {"bar": "missed, with an error in a change of 2.7% among films, against a bar of 2% and 22% for predicting no change", "least_change_taken_as_resolved": "4%"}, "mean coordination number": {"bar": "missed, with an error in a change of 13% (15% among films), against a bar of 10% and 69% for predicting no change", "least_change_taken_as_resolved": "17%"}}}, "atoms_in_the_cell": {"In": 14, "O": 61, "Sn": 16, "Zn": 8}, "density_g_per_cm3": 6.637, "youngs_modulus_gpa": 126.302, "mean_coordination": 5.368, "mean_bond_length_angstrom": 2.091, "formation_energy_ev_per_atom": -1.75, "static_dielectric_constant": 15.773, "refractive_index": 2.191, "bulk_modulus_gpa": 127.584, "shear_modulus_gpa": 47.304, "electronic_dielectric_constant": 4.448, "hse06_gap_between_levels_at_gamma_ev": 2.057, "failures": [], "structure_from_the_learned_potential": {"cubic_cell_side_angstrom": 10.8, "positions_angstrom": {"In": [[5.336, 0.711, 9.289], [3.331, 8.449, 2.118], [0.605, 0.04, 0.209], [2.386, 4.412, 6.898], [0.505, 9.563, 3.295], [4.771, 0.265, 5.916], [10.407, 3.418, 1.77], [1.808, 7.52, 5.412], [7.54, 6.729, 6.478], [7.674, 2.293, 7.552], [6.336, 6.865, 1.662], [0.275, 7.222, 0.707], [10.65, 1.26, 8.048], [10.68, 7.406, 8.181]], "O": [[4.94, 7.554, 3.379], [8.337, 0.89, 6.034], [6.687, 2.91, 4.764], [10.447, 8.208, 5.006], [6.093, 4.761, 2.441], [1.405, 8.407, 7.221], [9.036, 10.22, 0.415], [6.596, 9.646, 8.797], [5.815, 1.332, 7.405], [2.272, 1.384, 0.528], [7.623, 8.552, 5.483], [6.078, 6.88, 8.13], [8.661, 0.924, 9.022], [2.314, 6.66, 1.391], [4.231, 9.153, 6.709], [4.126, 3.419, 6.578], [8.982, 3.177, 3.425], [7.229, 3.004, 0.127], [1.331, 9.258, 1.287], [3.871, 10.473, 2.216], [9.165, 4.86, 10.274], [6.85, 4.132, 8.148], [3.531, 7.631, 8.942], [0.917, 6.276, 9.719], [0.127, 0.264, 6.194], [10.678, 5.478, 2.057], [10.124, 8.29, 9.991], [5.932, 5.417, 10.689], [9.325, 9.126, 7.679], [6.317, 5.64, 5.255], [0.507, 5.361, 7.334], [3.658, 4.583, 3.813], [1.035, 10.612, 9.018], [6.754, 9.102, 2.256], [10.12, 1.704, 0.685], [10.013, 8.122, 2.35], [4.583, 2.601, 9.897], [1.092, 3.132, 5.724], [2.318, 8.81, 3.947], [6.112, 0.059, 4.265], [4.862, 2.075, 2.081], [9.281, 10.486, 3.839], [9.074, 5.398, 5.165], [8.806, 6.355, 8.031], [4.755, 7.872, 0.659], [1.539, 3.13, 2.693], [9.625, 3.146, 7.648], [7.603, 1.062, 2.251], [8.047, 6.373, 2.966], [0.886, 3.952, 0.105], [7.34, 7.6, 10.406], [1.088, 5.968, 4.197], [3.206, 4.658, 8.946], [2.828, 0.572, 6.873], [1.251, 0.694, 3.469], [3.958, 10.052, 9.556], [3.295, 6.228, 6.076], [3.537, 1.553, 4.468], [6.373, 0.285, 0.198], [1.257, 2.804, 8.621], [3.477, 4.232, 0.937]], "Sn": [[2.186, 5.011, 2.58], [5.473, 3.649, 0.857], [1.677, 1.297, 5.366], [5.783, 0.159, 2.132], [7.472, 4.623, 3.908], [9.244, 9.787, 5.804], [2.582, 3.097, 10.224], [8.195, 1.309, 0.245], [5.354, 8.287, 9.624], [2.678, 9.674, 8.066], [10.752, 4.439, 9.158], [9.96, 6.566, 3.688], [7.986, 1.439, 4.145], [2.89, 1.514, 2.456], [7.494, 5.599, 9.437], [8.423, 9.224, 9.524]], "Zn": [[4.684, 3.215, 4.763], [10.28, 4.179, 6.049], [4.579, 6.07, 4.528], [4.962, 3.84, 8.238], [4.411, 7.218, 7.203], [6.282, 8.741, 4.155], [8.592, 9.476, 2.178], [2.89, 6.205, 10.147]]}}, "structure_relaxed_by_dft": {"cubic_cell_side_angstrom": 10.779, "positions_angstrom": {"In": [[5.334, 0.719, 9.272], [3.32, 8.431, 2.115], [0.597, 0.03, 0.205], [2.381, 4.405, 6.882], [0.503, 9.546, 3.291], [4.768, 0.266, 5.908], [10.374, 3.417, 1.755], [1.797, 7.496, 5.41], [7.536, 6.717, 6.479], [7.663, 2.295, 7.541], [6.324, 6.863, 1.663], [0.276, 7.201, 0.705], [10.639, 1.26, 8.029], [10.665, 7.402, 8.165]], "O": [[4.926, 7.537, 3.367], [8.329, 0.899, 6.027], [6.678, 2.905, 4.76], [10.419, 8.182, 5.01], [6.092, 4.747, 2.43], [1.4, 8.401, 7.204], [9.014, 10.2, 0.427], [6.589, 9.629, 8.772], [5.813, 1.336, 7.388], [2.257, 1.382, 0.52], [7.606, 8.538, 5.479], [6.074, 6.87, 8.125], [8.65, 0.914, 9.007], [2.312, 6.644, 1.392], [4.232, 9.13, 6.687], [4.107, 3.392, 6.565], [8.97, 3.177, 3.426], [7.196, 2.991, 0.084], [1.334, 9.233, 1.285], [3.856, 10.451, 2.206], [9.145, 4.84, 10.275], [6.843, 4.137, 8.122], [3.518, 7.626, 8.918], [0.917, 6.264, 9.696], [0.129, 0.257, 6.173], [10.652, 5.468, 2.052], [10.122, 8.293, 9.98], [5.901, 5.411, 10.67], [9.3, 9.1, 7.662], [6.306, 5.639, 5.249], [0.507, 5.365, 7.301], [3.651, 4.561, 3.805], [1.042, 10.587, 8.996], [6.732, 9.083, 2.253], [10.097, 1.704, 0.677], [10.001, 8.1, 2.351], [4.568, 2.591, 9.88], [1.085, 3.127, 5.703], [2.311, 8.786, 3.944], [6.108, 0.072, 4.259], [4.853, 2.072, 2.075], [9.256, 10.467, 3.825], [9.046, 5.388, 5.162], [8.801, 6.335, 8.034], [4.74, 7.861, 0.654], [1.523, 3.117, 2.687], [9.609, 3.152, 7.645], [7.574, 1.1, 2.241], [8.031, 6.368, 2.959], [0.872, 3.939, 0.094], [7.339, 7.585, 10.399], [1.086, 5.945, 4.192], [3.205, 4.657, 8.923], [2.823, 0.565, 6.862], [1.239, 0.69, 3.456], [3.956, 10.041, 9.54], [3.287, 6.21, 6.062], [3.533, 1.537, 4.452], [6.361, 0.261, 0.199], [1.268, 2.798, 8.59], [3.458, 4.217, 0.938]], "Sn": [[2.177, 4.995, 2.575], [5.454, 3.641, 0.851], [1.679, 1.296, 5.351], [5.769, 0.158, 2.132], [7.457, 4.617, 3.905], [9.224, 9.771, 5.794], [2.573, 3.09, 10.195], [8.175, 1.307, 0.247], [5.344, 8.279, 9.602], [2.68, 9.651, 8.052], [10.723, 4.445, 9.128], [9.942, 6.549, 3.687], [7.973, 1.435, 4.137], [2.88, 1.511, 2.443], [7.477, 5.584, 9.435], [8.41, 9.211, 9.511]], "Zn": [[4.684, 3.199, 4.755], [10.258, 4.169, 6.028], [4.565, 6.056, 4.52], [4.956, 3.826, 8.216], [4.412, 7.187, 7.184], [6.258, 8.724, 4.162], [8.573, 9.432, 2.174], [2.902, 6.197, 10.138]]}}, "run_times": ["r²SCAN response to a field in our DFT code, 4 runs (99 to 104 atoms): 28 to 31 s each on one H100."]}